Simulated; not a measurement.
{"formula": "Cs6Cr2O7", "space_group": "P2_1/c", "property": "effective masses", "method": {"name": "r²SCAN+U without spin–orbit coupling or phonons, as the bare bands' conductivity masses, averaged over each edge's carriers at 300 K", "program": "The DFT code and BoltzTraP2 26.3.1"}, "notes": ["A carrier's mass is the harmonic mean over directions.", "The distance to the next band is the least at one k-point, among the states within 0.1 eV of the edge.", "The moments are held in their order, which a real crystal may have lost at 300 K. Another order, even of nearly the same energy, can halve or double a heavy mass.", "Values are capped at 50 mₑ. A heavier mass is only rough, and the interpolation's noise can make it far too light.", "These masses can depend strongly on the U, and with the same U two codes differed by a quarter in one of our tests. Real carriers in such a crystal may hop as small polarons, which are left out.", "Coordinates of k are in the reciprocal axes of the conventional cell.", "The remaining notes are on the crystal's structure and ground state.", "In our tests on oxides, the gap in r²SCAN with a U missed measured ones by 0.5 eV on average, and was about as often too wide as too narrow.", "r²SCAN+U can choose the wrong magnetic order, or give one to a crystal that really has none."], "caution": "Some of these results are doubtful; see the notes after them.", "values": {"electron_mass_mₑ": 31, "electron_masses_by_direction_mₑ": {"at 11° from a": 18, "at 11° from the normal to the ab plane": 46, "along b": "over 50"}, "electron_density_of_states_mass_mₑ": 14, "effective_density_of_conduction_states_at_300_K_per_cm3": 1.3e+21, "conduction_bottom_at": "zone-boundary point k = (0, 0.5, 0)", "distance_to_the_next_conduction_band_of_its_spin_eV": 0.0, "hole_mass_mₑ": 16, "hole_masses_by_direction_mₑ": {"at 14° from a": 7.2, "at 14° from the normal to the ab plane": 23, "along b": "over 50"}, "hole_density_of_states_mass_mₑ": 11, "effective_density_of_valence_states_at_300_K_per_cm3": 9.5e+20, "valence_top_at": "zone-boundary point k = (0, 0.5, 0)", "distance_to_the_next_valence_band_of_its_spin_eV": 0.0}, "structure": {"cell": {"a": 7.238, "b": 9.807, "c": 12.167, "beta": 125.62}, "sites": [["Cs", "4e", 0.0993, 0.215, 0.2204], ["Cs", "4e", 0.2967, 0.5263, 0.0494], ["Cs", "4e", 0.4595, 0.145, 0.0846], ["Cr", "4e", 0.1719, 0.6331, 0.6274], ["O", "2a", 0, 0, 0], ["O", "4e", 0.0012, 0.7189, 0.0687], ["O", "4e", 0.2313, 0.5828, 0.7835], ["O", "4e", 0.4228, 0.6598, 0.6386]], "relaxed_in": "r²SCAN+U (U = 1 eV on Cr)", "starting_structure": "a calculated one from the Materials Project"}, "ground_state": {"method": "r²SCAN+U", "program": "dft", "energy_above_hull_meV_per_atom": 0, "magnetic_order": "antiferromagnetic"}, "notes_on_the_results": {"notes": ["Electrons, whose edge lies at the zone-boundary point k = (0, 0.5, 0): 17.5 mₑ at 11° from a, 45.8 at 11° from the normal to the ab plane and 57 along b, with a harmonic mean of 31.2. Their density-of-states mass, with all bands and valleys, is 13.6 mₑ. At the edge's own wavevector, the next band of its spin lies 0.02 eV higher. Among the states within 0.1 eV of the edge, that vertical distance falls to zero.", "Holes, whose edge lies at the zone-boundary point k = (0, 0.5, 0): 7.21 mₑ at 14° from a, 23.3 at 14° from the normal to the ab plane and 220 along b, with a harmonic mean of 16.1. Their density-of-states mass, with all bands and valleys, is 11.3 mₑ. At the edge's own wavevector, the next band of its spin lies 0.07 eV lower. Among the states within 0.1 eV of the edge, that vertical distance falls to zero.", "HSE06 puts the conduction bottom at Γ, so the electrons' masses may differ from these.", "HSE06 puts the valence top at Γ, so the holes' masses may differ from these.", "The gap of these bands, 2.00 eV, is well under HSE06's, 3.42, but HSE06 can overstate the gaps of such compounds, so either may be the nearer."], "on_the_method": {"known_error": "We have no test on magnets or on bands as narrow as its electrons' and holes', whose masses depend strongly on the functional and the U, and whose real carriers often hop as small polarons."}}, "run_times": {"this_property": ["r²SCAN+U single point with band energies, 4 runs (30 atoms, 54 k-points, spin-polarised): from 80 s (bands at 26 k-points) to 6.7 min (bands at 320 k-points) on 16 vCPUs (AMD EPYC), summing to 18 min.", "BoltzTraP2, band interpolation and Boltzmann transport (30 atoms, 20 bands, 128 irreducible k-points): 6 s on 4 vCPUs (Intel Xeon).", "Together these used 4.9 vCPU-hours."]}}